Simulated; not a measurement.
{"material": "amorphous As₁₆Ge₁₄Se₇₀", "family": "selector and phase-change alloys", "design": {"base": "Se", "second": "Ge", "second_percent": 14, "third": "As", "third_percent": 16, "fourth": null, "fourth_percent": 0}, "nominal_atomic_percent": {"As": 16.0, "Ge": 14.0, "Se": 70.0}, "method": "A learned potential (a NEP) cooled 6 melts of about 100 atoms (starting temperature 1200 K) at 0.7 K/ps, under 0.3 GPa, and another, PET-MAD, annealed them. r²SCAN+rVV10 then relaxed each glass's atoms and volume at 0 K. The melts were cooled under a load, which was chosen to bring six trial glasses near their measured densities. So fast a quench leaves more disorder than a real glass has, and the composition may really crystallise or unmix. The cells were relaxed in r²SCAN+rVV10 at one k-point, without spin, first by VASP and then more tightly by our DFT code, which moved a cell's atoms by up to 0.88 Å. The density, the neighbours, the spectrum and HSE06's levels are our DFT code's, of the cells as it left them. The moduli, the formation energy and any dielectric constant are VASP's, of the cells as VASP had left them. A cell counts as relaxed if no force is over 0.15 eV/Å. A learned potential proposes how the ions follow a strain or a field, and directions in which it slides are pinned. That can leave one cell's modulus a fifth too high. The moduli are Voigt's averages, an upper bound. Neighbours are counted within 0.4 Å of the sum of their covalent radii but not across four-membered rings, and their means are over the atoms. The mean bond length averages each kind of bond's median. The formation energy is from the elements' crystals and molecules, whose runs had their own cutoff and k-meshes, with no correction. The electrons' responses are plain r²SCAN's. The spectrum is our DFT code's, of independent electrons on a 2×2×2 mesh, with the empty bands raised by HSE06's shift. Tauc's line is fitted where α is 100,000 to 400,000 per cm. The index is at 1550 nm, from that spectrum alone. The index leaves out the defects' absorption, below the Tauc gap or under 0.25 eV in r²SCAN. From that cut up to the foot of the range of Tauc's fit, or to 0.2 eV above the cut if that is higher, ε₂ is capped by a curve of Tauc's form, (1 − cut/E)², which is scaled to meet the spectrum there, so that ε₂ falls to zero with no step. That shape is a choice. The index's standard error holds the cut and the cap still. A nearly gapless cell's index can be a fifth from the others'. The gap between a cell's HSE06 levels is left out where its gap at Γ in r²SCAN+rVV10 is under 0.25 eV, as such a cell may have a lower state with spin. In plain r²SCAN the mean gap of the cells whose HSE06 gaps are given is 1.14 eV at Γ, but 1.07 eV on the spectrum's mesh, so a gap at Γ can overstate a cell's band gap.", "check_against_measurements": {"summary": "Against measurements on chalcogenide films and glasses, this method's mean error, and its root-mean-square error in a change, were: density 3% low and 4% (32 cases, and 1 with no value); Young's modulus 14% low and 20% (32 cases); index 7% high and 11% (18 cases); dielectric constant κ 4% high and 24% (8 cases, and 2 with no value); Tauc gap 22% low and 29% (27 cases). Over amorphous materials of all sorts, they were 1% high and 2% for 50 bond lengths, and 1% high and 13% for 53 coordination numbers. Between like materials the Tauc gap did no better than predicting no change. There were too few cases to judge dielectric constant κ. No formation energy or thermal conductivity was compared. The check didn't have the cap on the spectrum, or our DFT code's relaxation, spectra and levels, so the errors with those are untested.", "properties": {"density": {"bar": "met", "least_change_taken_as_resolved": "10%"}, "Young's modulus": {"bar": "missed, with an error in a change of 20%, against a bar of 13% and 44% for predicting no change", "least_change_taken_as_resolved": "22%"}, "refractive index": {"bar": "missed, with an error in a change of 11%, against a bar of 3.5% and 22% for predicting no change", "least_change_taken_as_resolved": "13%"}, "mean bond length": {"bar": "missed, with an error in a change of 2.7% among films, against a bar of 2% and 22% for predicting no change", "least_change_taken_as_resolved": "4%"}, "mean coordination number": {"bar": "missed, with an error in a change of 13% (15% among films), against a bar of 10% and 69% for predicting no change", "least_change_taken_as_resolved": "17%"}}, "failed": {"Tauc gap, between like materials": "an error in a change of 29%, against a bar of 9% and 24% for predicting no change"}}, "density_g_per_cm3": {"mean": 4.278, "standard_error": 0.025, "cells": 6}, "youngs_modulus_gpa": null, "refractive_index": {"mean": 2.608, "standard_error": 0.013, "cells": 6}, "static_dielectric_constant": {"mean": 9.348, "standard_error": 0.084, "cells": 2}, "tauc_gap_ev": {"mean": 1.627, "standard_error": 0.049, "cells": 6}, "mean_coordination": {"mean": 2.44, "standard_error": 0.005, "cells": 6}, "mean_bond_length_angstrom": {"mean": 2.392, "standard_error": 0.001, "cells": 6}, "formation_energy_ev_per_atom": {"mean": -0.09, "standard_error": 0.003, "cells": 6}, "reuss_lower_bound_on_youngs_modulus_gpa": null, "neighbours": {"As": {"As": {"number": 0.042, "median_distance_angstrom": 2.484}, "Se": {"number": 2.979, "median_distance_angstrom": 2.427}}, "Ge": {"Se": {"number": 4.0, "median_distance_angstrom": 2.375}}, "Se": {"As": {"number": 0.681, "median_distance_angstrom": 2.427}, "Ge": {"number": 0.8, "median_distance_angstrom": 2.375}, "Se": {"number": 0.514, "median_distance_angstrom": 2.354}}}, "spectrum": {"note": "Near and below the gap it includes the defect states that so fast a quench leaves. There one cell's transition can dominate, and so coarse a mesh can exaggerate it. Points that those lowest transitions dominate are left out.", "photon_energy_ev": [1.1, 1.6, 2.1, 2.6, 3.1, 3.6, 4.1, 4.6], "epsilon_2": [0.404, 0.269, 1.36, 3.672, 5.787, 7.004, 7.358, 7.432]}, "each_cells_hse06_gap_between_levels_at_gamma_ev": [null, null, 1.795, 1.921, 1.204, 1.616], "hse06_shift_of_the_spectrum_ev": 0.522, "each_cells_refractive_index": [2.631, 2.581, 2.571, 2.586, 2.639, 2.641], "notes_on_the_results": {"why_null": "Values of youngs_modulus_gpa and reuss_lower_bound_on_youngs_modulus_gpa that aren't known to be sound are left out.", "remarks": ["Cell 1 gave no response to a field. As VASP had left it, its gap in r²SCAN is under 0.25 eV, which is too narrow for a finite field.", "Cell 2 gave no response to a field. As VASP had left it, its gap in r²SCAN is under 0.25 eV, which is too narrow for a finite field.", "HSE06's highest filled and lowest empty levels at Γ may be a defect's.", "HSE06's shift is how much further apart it puts the six levels on each side of the gap, on average, than r²SCAN does.", "Tauc's line is fitted to the cells' mean r²SCAN spectrum of independent electrons, raised by HSE06's shift, where α is 100,000 to 400,000 cm⁻¹.", "The cells that have a spectrum have a mean density of 4.278 g/cm³.", "The index depends on the place and the shape of its cut. With a linear ramp from 0.2 eV below the cut to 0.2 eV above it, in place of the cap, it would be 2.616."]}, "run_times": ["melt and quench on a learned NEP in LAMMPS, and an anneal on PET-MAD-S 1.6, 6 runs (100 atoms): 870 to 1,240 s each on 4 vCPUs (AMD EPYC).", "r²SCAN+rVV10 relaxation in our DFT code, 6 runs (100 atoms): 91 to 168 s each on 8 vCPUs (AMD EPYC, Intel Xeon).", "r²SCAN optical spectrum and HSE06 levels in our DFT code, 6 runs (100 atoms): 120 to 315 s each on 16 vCPUs (AMD EPYC, Intel Xeon)."]}